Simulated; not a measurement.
{"formula": "RbBi2F8", "space_group": "C2/m", "property": "orbital make-up of the electronic states", "method": {"name": "r²SCAN, with Löwdin's projections of the states", "program": "our DFT code", "known_error": "In our tests on 61 crystals, our DFT code and VASP agreed within 0.05 eV on a centre and 1 point on a share nine times in ten, but another choice of orbitals often changes a share by 10 to 60% of itself, and typically moves a centre by 0.1 eV, or by 0.3 for an early metal's d and 0.7 for a metal's p."}, "notes": ["Our DFT code projects the states on free atoms' orbitals, made orthogonal by Löwdin's method, and our own script averages over energy, so counts and shares are approximate.", "A shell's centre is the mean energy of the middle 80% of its filled states, over all its element's atoms, and its marks are the means around their 10% and 90% points. Its count includes its share of the bonds, so a formally empty shell has one too.", "What a shell has below the lowest energy that is counted, as in the 2s bands of N, O and F, is left out, so its count can be short.", "Energies are from the Fermi level, and states are counted down to −12 eV, or −17 for Rb 4p and Bi 6s. A shell may have gaps between its marks, so its centre is a mean and needn't be a level. Weight in a distant band can pull a mark far out, and the centre too.", "Densities of states are of both spins, and are converged to about 5%, except beside narrow peaks and in dips. Those at the Fermi level are averaged over about 0.1 eV, so beside a steep edge they take in its tail.", "The empty d shell of Rb isn't projected on, though those of Ca, Sr and Ba are. So the other atoms' figures take in part of that weight, and can read up to about a fifth higher than they would beside one of those three.", "The rest of the states lies in shells that aren't named, such as most elements' outer s, or in no orbital, as between the atoms. Most metals' empty p shells aren't projected on, so their neighbours' counts and shares take in part of that weight.", "These states are calculated without spin–orbit coupling, which would split Bi 6p and Rb 4p."], "caution": "The crystal's structure or ground state is in some doubt; see the notes after the results.", "values": {"filled_shells": {"Rb 4p": {"electrons_per_atom": 6.0, "centre_eV": -7.59, "lower_mark_eV": -7.7, "upper_mark_eV": -7.2}, "Bi 6s": {"electrons_per_atom": 1.7, "centre_eV": -7.51, "lower_mark_eV": -9.8, "upper_mark_eV": -0.4}, "Bi 6p": {"electrons_per_atom": 0.9, "centre_eV": -4.48, "lower_mark_eV": -5.2, "upper_mark_eV": -3.4}, "F 2p": {"electrons_per_atom": 5.6, "centre_eV": -2.88, "lower_mark_eV": -4.8, "upper_mark_eV": -1.7}}, "states_at_the_fermi_level_per_eV_per_atom": 0.23, "mean_states_per_eV_per_atom_in_ranges_from_the_fermi_level": {"−1.5 to 0 eV": 0.18, "−0.3 to 0 eV": 0.32, "0 to 0.3 eV": 0.17, "0 to 1.5 eV": 0.061}, "shares_at_the_fermi_level_percent": {"F 2p": 67, "Bi 6s": 30, "Bi 6p": 1, "the rest": 2}, "states_at_the_fermi_level_per_eV_per_atom_of_its_element": {"Bi 6s": 0.38, "Bi 6p": 0.016, "F 2p": 0.21}}, "structure": {"cell": {"a": 7.104, "b": 10.858, "c": 4.397, "beta": 98.2}, "sites": [["Rb", "2a", 0, 0, 0], ["Bi", "4h", 0, 0.3235, 0.5], ["F", "4g", 0, 0.2699, 0], ["F", "4i", 0.4096, 0, 0.238], ["F", "8j", 0.1903, 0.1443, 0.5578]], "relaxed_in": "r²SCAN", "starting_structure": "a calculated one from the Alexandria database"}, "ground_state": {"method": "r²SCAN", "program": "our DFT code", "energy_above_hull_meV_per_atom": 49, "magnetic_order": "none"}, "notes_on_the_results": {"notes": ["Within 1.5 eV of the Fermi level the density of states, per eV and atom and averaged over about 0.1 eV, is highest (0.34) at −0.25 eV. It stays above half of that from −0.78 to +0.13 eV. Within 1.5 eV of the Fermi level it is lowest (0.000) at the upper end of that range.", "The remaining notes are on the crystal's structure and ground state.", "The ground state's Fermi level lies about 0.7 eV below a gap of about 4.8 eV, with 1 hole between them for every 11 atoms.", "By the formula's charges, its Bi has a partly filled s shell, so in the real crystal those ions may split into two valences and open a gap. In our tests BaBiO₃, SrBiO₃ and BiO₂ were metals with one Bi site, but had gaps in lower forms with two."]}, "run_times": {"this_property": ["Our DFT code, r²SCAN single point with density of states (11 atoms, 288 k-points, 1,815-point k-mesh for the density of states): 45 s on 16 vCPUs (Intel Xeon)."]}}